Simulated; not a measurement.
{"formula": "AgMgAlF6", "space_group": "P-31c", "property": "surface energy and band edges", "of": {"face": "(0 0 0 1)", "termination": "half a plane of Ag, with 3 F at 1.56 Å beneath it as cut"}, "method": {"name": "r²SCAN on a slab, with HSE06 for the band edges that are marked so", "program": "dft", "known_error": "In our tests on ten faces, ionisation energies were on average 0.4 eV off in HSE06 and 0.8 in r²SCAN, and up to 1.1 and 1.7 too low (MgO), and seven faces' affinities 0.3 and 0.4 eV off on average, and up to 0.9 and 1.2; the surface energy is untested."}, "notes": ["The band edges are the crystal's own, and leave out the face's states in the gap.", "The cut leaves half of one plane on each side, and a face that ends in a whole plane can have very different values.", "The cut breaks 13.3 Ag–F (2.47 Å) bonds per nm², for the two new faces together.", "The slab is bare and stoichiometric. A learned potential (PET-OMat) chose its cut and starting positions, from which r²SCAN relaxed it, with its middle held. A reconstruction may have been missed.", "The remaining notes are on the crystal's structure and ground state.", "r²SCAN puts Cu's and Ag's filled d levels too high, so such a compound's gap is typically 1 to 2 eV too narrow, and can close."], "values": {"surface_energy_J_per_m2": 0.39, "ionisation_energy_eV": 5.68, "electron_affinity_eV": 2.15, "ionisation_energy_hse06_eV": 6.79, "electron_affinity_hse06_eV": 1.65, "gap_at_face_eV": 2.74, "empty_surface_states_below_conduction_bottom_eV": 0.8, "tensile_surface_stress_averaged_over_directions_N_per_m": -0.5, "outer_atoms_move_out_from_slab_middle_A": {"Ag": -0.37}}, "structure": {"cell": {"a": 5.102, "c": 10.316}, "sites": [["Ag", "2b", 0, 0, 0], ["Mg", "2c", "1/3", "2/3", 0.25], ["Al", "2d", "2/3", "1/3", 0.25], ["F", "12i", 0.0253, 0.3874, 0.6517]], "relaxed_in": "r²SCAN", "starting_structure": "a calculated one from the Alexandria database", "slab": {"atoms": 72, "thickness_A": 20.6, "surface_cell": {"a": 5.1, "b": 8.84, "gamma": 90.0}}}, "ground_state": {"method": "r²SCAN", "program": "dft", "energy_above_hull_meV_per_atom": 39, "magnetic_order": "none"}, "run_times": {"this_property": ["The learned potential PET-OMat, first guess at the structure, which DFT may not use (18 atoms): 8 s on 4 vCPUs (AMD EPYC).", "The learned potential PET-OMat, screening and relaxations of candidate slabs, 4 runs: from 2.6 min (at most 128 atoms, 1 face) to 7.3 min (at most 128 atoms, 13 faces) on 16 vCPUs, summing to 18 min.", "r²SCAN relaxation in a fixed cell, 8 runs (cell with vacuum): from 33 s (54 atoms, 8 k-points, 6 steps) to 3.0 min (180 atoms, 4 k-points, 7 steps) on 16 vCPUs (Intel Xeon), summing to 10 min.", "r²SCAN single point, 12 runs: from 10 s (36 atoms, 36 k-points) to 73 s (180 atoms, 4 k-points, cell with vacuum) on 16 vCPUs, summing to 6.5 min.", "r²SCAN single point, 4 runs: from 15 s (18 atoms, 64 k-points) to 36 s (36 atoms, 24 k-points) on 4 vCPUs (Intel Xeon), summing to 97 s.", "r²SCAN single point with band energies, 4 runs (cell with vacuum): from 57 s (72 atoms, 12 k-points, bands at 29 k-points) to 4.0 min (180 atoms, 4 k-points, bands at 14 k-points) on 16 vCPUs (Intel Xeon), summing to 9.3 min.", "r²SCAN single point with band energies (18 atoms, 32 k-points, bands at 1 k-point): 8 s on 4 vCPUs (Intel Xeon).", "HSE06 single point with band energies (18 atoms, 32 k-points, bands at 2 k-points): 17 s on 16 vCPUs (AMD EPYC).", "HSE06 single point, 4 runs (cell with vacuum): from 40 s (54 atoms, 6 k-points) to 4.8 min (108 atoms, 4 k-points) on 16 vCPUs, summing to 7.7 min.", "Together these used 14 vCPU-hours.", "These runs were for 4 cuts of its faces together."]}}